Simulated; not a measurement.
{"formula": "Sr3PdIrO6", "space_group": "C2/c", "property": "surface energy and band edges", "of": {"face": "(1 1 1)", "termination": "Sr, with Sr at 0.18 Å and 2 O at 0.32 Å beneath it as cut"}, "method": {"name": "r²SCAN on a slab, with HSE06 for the band edges that are marked so", "program": "dft", "known_error": "Magnets with a gap are untested, and on ten faces of other crystals ionisation energies were on average 0.8 eV too low in r²SCAN and 0.4 eV off in HSE06, and up to 1.7 and 1.1 too low."}, "notes": ["The slab was started in the crystal's magnetic order, and no other was tried at the face.", "The moments are sizes, for each element's outermost atoms, however deep those lie. Each is within a sphere whose radius is about 0.4 of its atom's shortest bond, so a change in that bond at the face changes the value by that alone.", "The cut breaks 24.5 Sr–O (2.49 to 2.81 Å) bonds per nm², for the two new faces together.", "The slab's atoms weren't shaken in DFT, so any distortion that orders the orbitals at the face may have been missed. In our tests with a U on six faces whose ions have a choice of orbitals, shaking lowered two surface energies, by 12 and 23%.", "The slab is bare and stoichiometric. A learned potential (PET-OMat) chose its cut and starting positions, from which r²SCAN relaxed it, with its middle held. A reconstruction may have been missed.", "The remaining notes are on the crystal's structure and ground state.", "The ground state's two gaps alone don't show whether spin–orbit coupling has inverted the bands.", "The magnetic orders were compared without spin–orbit coupling, which is strong on Ir, and can change which is lowest.", "r²SCAN can choose the wrong magnetic order, or give one to a crystal that really has none."], "caution": "Some of these results are doubtful; see the notes after them.", "values": {"surface_energy_J_per_m2": 0.95, "ionisation_energy_eV": 2.29, "electron_affinity_eV": 1.98, "ionisation_energy_hse06_eV": 3.12, "electron_affinity_hse06_eV": 1.54, "gap_at_face_eV": 0.32, "tensile_surface_stress_averaged_over_directions_N_per_m": 1.0, "outer_atoms_move_out_from_slab_middle_A": {"Sr": -0.25}, "moment_within_spheres_of_topmost_atoms_μB": {"Ir": 0.45}, "their_moment_within_spheres_in_the_crystal_μB": {"Ir": 0.45}}, "structure": {"cell": {"a": 9.442, "b": 9.793, "c": 6.757, "beta": 90.35}, "sites": [["Sr", "4e", 0, 0.5978, 0.25], ["Sr", "8f", 0.1843, 0.0763, 0.6249], ["Pd", "4e", 0, 0.1804, 0.25], ["Ir", "4c", 0.25, 0.25, 0], ["O", "8f", 0.0564, 0.1652, 0.9584], ["O", "8f", 0.153, 0.4269, 0.0658], ["O", "8f", 0.2163, 0.1801, 0.2812]], "relaxed_in": "r²SCAN", "starting_structure": "a guess, made by putting other elements into another crystal's structure, and relaxing or resizing it with learned potentials", "slab": {"atoms": 110, "thickness_A": 23.9, "surface_cell": {"a": 6.8, "b": 9.61, "gamma": 88.7}}}, "ground_state": {"method": "r²SCAN", "program": "dft", "energy_above_hull_meV_per_atom": 7, "magnetic_order": "antiferromagnetic"}, "notes_on_the_results": {"notes": ["The values leave out spin–orbit coupling, which takes the crystal's gap from 0.32 to 0.27 eV, and can move both band edges. If it inverts the bands, the real face may have states that cross the gap.", "The remaining notes are on the crystal's structure and ground state.", "Without a U, the gap in r²SCAN of a compound with moments on an open d shell can be several times too narrow."]}, "run_times": {"this_property": ["The learned potential PET-OMat, first guess at the structure, which DFT may not use (22 atoms): 10 s on 4 vCPUs (AMD EPYC).", "The learned potential PET-OMat, screening and relaxations of candidate slabs, 3 runs (at most 96 atoms): from 73 s (1 face) to 8.5 min (15 faces) on 16 vCPUs (Intel Xeon), summing to 13 min.", "r²SCAN relaxation in a fixed cell, 8 runs (spin-polarised, cell with vacuum): from 1.7 min (66 atoms, 12 k-points, 5 steps) to 11 min (110 atoms, 12 k-points, 4 steps) on 16 vCPUs, summing to 39 min.", "r²SCAN single point, 17 runs (spin-polarised): from 22 s (22 atoms, 120 k-points) to 12 min (66 atoms, 25 k-points, cell with vacuum) on 16 vCPUs, summing to 43 min.", "r²SCAN single point with band energies, 6 runs (spin-polarised): from 12 s (22 atoms, 3×3×3 k-mesh, bands at 1 k-point) to 8.2 min (66 atoms, 25 k-points, bands at 20 k-points, cell with vacuum) on 16 vCPUs, summing to 26 min.", "HSE06 single point with band energies (22 atoms, 3×3×3 k-mesh, bands at 1 k-point, spin-polarised): 45 s on 16 vCPUs (AMD EPYC).", "HSE06 single point, 4 runs (spin-polarised, cell with vacuum): from 4.2 min (44 atoms, 9 k-points) to 10 min (66 atoms, 6 k-points) on 16 vCPUs, summing to 27 min.", "Together these used 40 vCPU-hours.", "These runs were for 4 cuts of its faces together."]}}